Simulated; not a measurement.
{"formula": "Ba2Bi2O5", "space_group": "P2_1/c", "property": "point defect", "of": {"defect": "interstitial Bi"}, "method": {"name": "DD-RSH-CAM supercell at one k-point, with the atoms relaxed from where r²SCAN left them after a search in PBEsol, and corrected for its size, with r²SCAN's changes of energy in a larger supercell of 108 atoms", "program": "VASP 6.6.1, with our DFT code for the band gap and the permittivities, and pydefect 0.10.1 for the correction", "known_error": "This sort of defect wasn't checked systematically, but donors' levels deeper than 0.1 eV were 0.4 eV from measured ones on average, and anion vacancies' 0.2 eV; those tests had no larger supercell and no relaxation in the hybrid."}, "notes": ["Charges from +3 to −1 were calculated, in a supercell of 54 atoms whose images lie 9.7 Å apart. There, at one mean-value k-point, away from Γ, VASP relaxed 51 defect structures with PBEsol, and then, with r²SCAN, the best at each charge that the defect held. A relaxation stops, often at its first step in the second functional, once it is predicted to gain under 4 meV more in the first or 8 meV in the second, and that gain is counted. One that runs out of steps may have up to 50 meV left. The size correction (after Kumagai and Oba) uses a static permittivity of 16 to 69 by axis.", "The remaining notes are on the crystal's structure and ground state.", "With spin–orbit coupling a gap in r²SCAN is usually too narrow, so it needn't be nearer the real one than the gap without."], "caution": "Some of these results are doubtful; see the notes after them.", "values": {"stable_charges": null, "transition_levels": null}, "structure": {"cell": {"a": 7.415, "b": 7.543, "c": 6.167, "beta": 100.4}, "sites": [["Ba", "4e", 0.3664, 0.0759, 0.2243], ["Bi", "4e", 0.1293, 0.6199, 0.2298], ["O", "2a", 0, 0, 0], ["O", "4e", 0.3089, 0.7313, 0.961], ["O", "4e", 0.3138, 0.0874, 0.7567]], "relaxed_in": "r²SCAN", "starting_structure": "a calculated one from the Materials Project"}, "ground_state": {"method": "r²SCAN", "program": "our DFT code", "energy_above_hull_meV_per_atom": 0, "magnetic_order": "none"}, "notes_on_the_results": {"notes": ["VASP then relaxed the perfect cell and five of the defect's structures in DD-RSH-CAM, on the same lattice. The perfect cell's atoms moved by up to 0.13 Å, which gained 0.39 eV, and the defect's structures were given the same moves beforehand. The valence-band top is the perfect cell's highest level, moved by r²SCAN's step from its k-point to the true top. The gap of 3.83 eV is DD-RSH-CAM's by our DFT code on r²SCAN's structure, plus the 0.14 eV by which relaxing widened it at the cell's k-point. These values leave out spin–orbit coupling, which narrows the ground state's gap by 0.12 eV. DD-RSH-CAM's share of exact exchange falls from 100% at short range to 21% at long range, which is the inverse of the crystal's electronic permittivity, and is half way between at 0.4 Å.", "With r²SCAN, VASP also relaxed the states that are stable or nearly so in a larger supercell, of 108 atoms whose images lie 12.9 Å apart, and corrected them likewise. That changed their energies by −0.18 eV at +3, −0.02 eV at +2, −0.12 eV at +1, +0.64 eV at 0 and +0.53 eV at −1. DD-RSH-CAM wasn't run in that cell, and its energies at those charges are given the same changes.", "Its levels in DD-RSH-CAM aren't settled, since not every run finished soundly.", "Counting from the valence-band top, the study from r²SCAN's energies, in HSE06's gap of 2.9 eV, has (+3/+1) at 1.74 eV; (+1/−1) unsettled at 2.57 eV. That puts (+3/+1) 1.20 eV below HSE06's conduction-band bottom.", "These further numbers aren't settled. A state at a charge of +3 isn't counted, since in the hybrid even the atoms far from the defect moved a long way. If it is counted, then by DD-RSH-CAM's own states, at +3, +2, +1, 0 and −1, (+3/+1) lies 1.59 eV below the conduction-band bottom, and (+1/−1) lies 0.93 eV below the conduction-band bottom.", "Only its likeliest places were calculated, so a lower one may have been missed. At a charge of 0 and −1 the larger supercell changed the energy by far more than is usual, so the two cells may have relaxed to different structures, and the energies and levels there are less sure.", "The remaining notes are on the crystal's structure and ground state.", "Learned potentials relaxed some other structures of this formula and put them higher, and DFT didn't calculate them, so one may still be lower.", "Without spin–orbit coupling, a wide gap in r²SCAN of an oxide of Bi is typically within about 10% of the measured edge of absorption."]}, "run_times": {"this_property": ["Our DFT code, r²SCAN DFPT permittivity and Born charges with their ground state (18 atoms, 48 k-points, further k-points of its own for the field's response): 27 s on 16 vCPUs (AMD EPYC).", "Our DFT code, RPA@r²SCAN dielectric matrix at one q-point with its ground state (18 atoms, 2 k-points, 1,415 empty bands, 150 eV screening cutoff): 36 s on 16 vCPUs (AMD EPYC).", "Our DFT code, DD-RSH-CAM single point (18 atoms, 36 k-points): 2.0 min on 16 vCPUs (AMD EPYC).", "Our DFT code, DD-RSH-CAM's screened stand-in single point with band energies (18 atoms, 36 k-points, bands at 6 k-points): 4.3 min on 16 vCPUs (AMD EPYC).", "Our DFT code, r²SCAN single point (18 atoms, 36 k-points): 12 s on 4 vCPUs (AMD EPYC).", "Our DFT code, HSE06 single point with band energies (18 atoms, 36 k-points, bands at 6 k-points): 2.6 min on 16 vCPUs (AMD EPYC).", "Our DFT code, r²SCAN single point with band energies (18 atoms, 60 k-points, bands at 4 k-points): 21 s on 4 vCPUs (AMD EPYC).", "Our DFT code, r²SCAN DFPT Γ-point phonons, permittivity and Born charges with their ground state (18 atoms, 48 k-points, further k-points of its own for the field's response): 74 s on 16 vCPUs (AMD EPYC).", "Our DFT code, r²SCAN DFPT Γ-point phonons with their ground state (18 atoms, 160 k-points): 1.9 min on 16 vCPUs (AMD EPYC).", "pydefect, finite-size charge corrections, 62 runs: 2 to 4 s each on 4 vCPUs (AMD EPYC), summing to 3.0 min.", "Its runs, timed or not, include those on the perfect crystal, and the semilocal search for the defect's structures."]}}